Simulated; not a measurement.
{"material": "amorphous Ta₀.₆Si₀.₄O₂.₃ on monolayer MoTe₂", "family": "amorphous insulators on monolayer channels", "design": {"channel": "MoTe2", "host": "Ta", "guest": "Si", "share": 0.4, "nitrogen": 0}, "what": "one periodic stack of amorphous Ta₀.₆Si₀.₄O₂.₃ and monolayer MoTe₂, with two interfaces", "formula": "Mo12Ta26H8O103Si17Te24", "method": "A stack is periodic, with one perfect trigonal prismatic sheet of 12 formula units between the two faces of a film of the insulator. The film was melted and quenched alone by the learned potential PET-MAD, with every mass set to 25 u, and four hydrogens on each face, which extra anions balance (two H₂O in an oxide). Restraints kept it within 21 Å, the anions apart, and each hydrogen on an anion near its face. That potential, with D3's dispersion, laid the sheet on the film and set the stack's height. Then r²SCAN+rVV10 relaxed its atoms for up to about eight steps at Γ, and r²SCAN at one other k-point lined up the sheet and the film's middle by the potentials at their atoms. The insulator's edges are medians over 6 cells of the glass alone, which PET-MAD quenched and r²SCAN relaxed. They are from PBE0 with 1/ε∞ of exact exchange, in one snapshot of PET-MAD's zero-point and 300 K vibrations. The sheet is cut from the 2H crystal, as r²SCAN+rVV10 relaxes that. Its edges are the free sheet's in HSE06, each moved as spin–orbit coupling moves r²SCAN's. The code is our DFT code, but for the crystal, the spin–orbit shifts and the glass's ε∞, which are VASP's.", "check_against_measurements": {"summary": "This method failed its check, against 20 barriers for holes by photoemission on MoS₂ and WS₂ of one or more layers. A change of insulator was 1.31 eV off (root mean square), where 0.5 was allowed and predicting no change gives 1.28. The values were 1.0 eV off, and the worst, one each of TiO₂ and ZnO, 2.5 eV. Three changes of channel on silica were 0.95 eV off, against 0.57. Six conduction edges by internal photoemission were from 0.4 eV too low to 1.4 eV too high. These figures are from before hydrogen was tethered to the anions in the melt. The channel's gap, which the barrier for electrons subtracts, is unchecked, as are the density, the permittivity and the bonds.", "properties": {}}, "caveats": ["The barriers rest on the dipoles of the film's faces, which the potential and the assumed amount of hydrogen set, and the standard errors leave that out. The potential feels no long-range field, and nothing keeps a film unpolarised. So a stack's barriers are for the film's middle, between faces whose own can differ by 2 eV. An insulator that is grown on a sheet may meet it quite differently, and its screening of the sheet's gap isn't included.", "A stack has a gap if r²SCAN gives it over 0.3 eV at its one k-point. The others are averaged in, and the mean is unsound if they are the majority.", "By our own rule, a cell is partly crystallised if its cations' strongest Bragg peak is over half a perfect crystal's. Glassy ones have 0.15 to 0.4 of it, and some lie between.", "The hybrid's gaps of these glasses can miss those of real films by about 2 eV either way. Silica's is 9.9 eV against a measured 8.9 (Afanas'ev and Stesmans, 2000).", "The quick quench leaves defects in some films, such as molecules of water, or silicon with under four anions."], "this_stack": {"electron_barrier_ev": 0.806, "hole_barrier_ev": 4.2, "r2scan_gap_at_one_k_point_ev": 1.224}, "mean_of_all_stacks": {"electron_barrier_ev": 0.659, "hole_barrier_ev": 4.347, "percent_with_a_gap": 93.75}, "partly_crystallised": false, "strongest_bragg_peak_of_the_cations": 0.219, "closest_pair_across_without_hydrogen": {"atoms": "Te–O", "angstrom": 3.11}, "hydrogens_on_no_anion": 0, "oxygens_with_two_or_more_hydrogens": 0, "silicons_with_under_four_anions": 0, "quench_ps": 14.1, "structure_from_learned_potential": {"lattice_angstrom": [[12.271, 0.0, 0.0], [-6.135, 10.627, 0.0], [0.0, 0.0, 28.359]], "sites_fractional": [["Mo", 0.1482, 0.6639, 0.0677], ["Te", 0.8154, 0.3309, 0.004], ["Te", 0.8144, 0.3309, 0.131], ["Mo", 0.3145, 0.9967, 0.0676], ["Te", 0.9814, 0.6635, 0.0043], ["Te", 0.9805, 0.6626, 0.1309], ["Mo", 0.1475, 0.1653, 0.0681], ["Te", 0.8143, 0.8295, 0.0035], ["Te", 0.8142, 0.8293, 0.1304], ["Mo", 0.315, 0.4971, 0.0681], ["Te", 0.9814, 0.1639, 0.0043], ["Te", 0.9795, 0.1628, 0.1312], ["Mo", 0.4804, 0.8299, 0.0671], ["Te", 0.1484, 0.4968, 0.0046], ["Te", 0.1479, 0.4971, 0.1314], ["Mo", 0.4811, 0.3304, 0.0678], ["Te", 0.1453, 0.9968, 0.0058], ["Te", 0.1473, 0.9978, 0.1301], ["Mo", 0.6479, 0.6635, 0.0671], ["Te", 0.3144, 0.3301, 0.0045], ["Te", 0.3154, 0.3308, 0.1316], ["Mo", 0.8145, 0.9962, 0.0672], ["Te", 0.48, 0.6623, 0.0042], ["Te", 0.4825, 0.6648, 0.1307], ["Mo", 0.6481, 0.1651, 0.0669], ["Te", 0.3135, 0.8304, 0.0037], ["Te", 0.3148, 0.8301, 0.131], ["Mo", 0.8144, 0.497, 0.0674], ["Te", 0.4797, 0.1631, 0.0043], ["Te", 0.4817, 0.1637, 0.1306], ["Mo", 0.9795, 0.8287, 0.0678], ["Te", 0.6471, 0.496, 0.0039], ["Te", 0.6481, 0.4978, 0.1309], ["Mo", 0.9811, 0.3304, 0.0679], ["Te", 0.6476, 0.9969, 0.0038], ["Te", 0.6472, 0.9981, 0.1294], ["O", 0.6363, 0.5803, 0.4612], ["Ta", 0.608, 0.7697, 0.8329], ["O", 0.9568, 0.4178, 0.6935], ["O", 0.7011, 0.0868, 0.5589], ["O", 0.6999, 0.051, 0.3692], ["O", 0.2499, 0.652, 0.3849], ["O", 0.7225, 0.8531, 0.6774], ["Si", 0.7754, 0.5028, 0.7836], ["Ta", 0.3679, 0.5223, 0.6825], ["O", 0.9892, 0.9554, 0.7756], ["O", 0.116, 0.8468, 0.2284], ["O", 0.2184, 0.5778, 0.4794], ["O", 0.4813, 0.7086, 0.2538], ["O", 0.7017, 0.5685, 0.7596], ["O", 0.1013, 0.822, 0.8474], ["O", 0.1146, 0.995, 0.4304], ["O", 0.3846, 0.2895, 0.4629], ["O", 0.2985, 0.5806, 0.5664], ["Ta", 0.338, 0.8802, 0.5394], ["Si", 0.0635, 0.7214, 0.803], ["Ta", 0.5931, 0.5457, 0.5967], ["O", 0.9985, 0.8585, 0.5054], ["Ta", 0.1343, 0.8221, 0.2934], ["Si", 0.0926, 0.998, 0.4857], ["O", 0.6477, 0.9466, 0.8336], ["O", 0.6862, 0.8471, 0.3092], ["O", 0.8799, 0.7687, 0.7094], ["Si", 0.9265, 0.3331, 0.5528], ["Ta", 0.3767, 0.6998, 0.305], ["O", 0.8701, 0.3007, 0.6058], ["Si", 0.4327, 0.694, 0.5845], ["O", 0.8326, 0.0809, 0.6437], ["Ta", 0.6356, 0.7319, 0.4652], ["O", 0.3098, 0.8365, 0.4728], ["Ta", 0.3405, 0.721, 0.4411], ["O", 0.832, 0.8723, 0.8499], ["Ta", 0.3783, 0.1514, 0.3057], ["O", 0.1684, 0.6749, 0.8073], ["Si", 0.513, 0.2475, 0.6161], ["O", 0.004, 0.5905, 0.3709], ["Ta", 0.5576, 0.3995, 0.4678], ["O", 0.3044, 0.9828, 0.2886], ["Ta", 0.5579, 0.8489, 0.6899], ["O", 0.4271, 0.4812, 0.6293], ["O", 0.2318, 0.531, 0.3011], ["O", 0.0884, 0.8075, 0.757], ["O", 0.5482, 0.6717, 0.5715], ["O", 0.765, 0.4709, 0.3328], ["O", 0.0904, 0.9134, 0.3375], ["O", 0.0525, 0.4691, 0.5527], ["O", 0.4349, 0.7137, 0.8168], ["O", 0.454, 0.2034, 0.6694], ["Si", 0.9152, 0.5524, 0.3238], ["O", 0.593, 0.611, 0.848], ["O", 0.9785, 0.9976, 0.6788], ["O", 0.7008, 0.8868, 0.2189], ["Ta", 0.7335, 0.0782, 0.7893], ["Ta", 0.3056, 0.6798, 0.7716], ["O", 0.3347, 0.3595, 0.708], ["O", 0.9158, 0.6051, 0.8041], ["O", 0.0762, 0.1649, 0.3808], ["Ta", 0.3354, 0.2512, 0.5298], ["O", 0.6675, 0.1223, 0.4553], ["O", 0.2142, 0.7287, 0.3033], ["O", 0.8538, 0.9059, 0.5982], ["Ta", 0.1018, 0.5545, 0.6697], ["O", 0.761, 0.8279, 0.5081], ["Si", 0.6361, 0.7763, 0.2593], ["O", 0.468, 0.6793, 0.3509], ["O", 0.9755, 0.4733, 0.2986], ["O", 0.4203, 0.8122, 0.7317], ["O", 0.6033, 0.3015, 0.5019], ["O", 0.6863, 0.7806, 0.7725], ["Ta", 0.5971, 0.8752, 0.3615], ["O", 0.6814, 0.3975, 0.8222], ["O", 0.9923, 0.789, 0.5918], ["O", 0.5957, 0.1883, 0.5978], ["O", 0.96, 0.6823, 0.2941], ["O", 0.6661, 0.9856, 0.7362], ["O", 0.7475, 0.633, 0.5595], ["Ta", 0.6449, 0.167, 0.5165], ["O", 0.6141, 0.1391, 0.8089], ["Si", 0.947, 0.9974, 0.8218], ["O", 0.2317, 0.1636, 0.3084], ["O", 0.8896, 0.0871, 0.8087], ["O", 0.2493, 0.9087, 0.5891], ["Ta", 0.7078, 0.692, 0.7187], ["Si", 0.6671, 0.3438, 0.362], ["O", 0.3489, 0.0904, 0.8214], ["Ta", 0.1112, 0.525, 0.3447], ["Ta", 0.3643, 0.2272, 0.7176], ["O", 0.4334, 0.2355, 0.2459], ["O", 0.6711, 0.6673, 0.2485], ["O", 0.191, 0.7108, 0.5445], ["O", 0.4685, 0.6914, 0.4728], ["O", 0.1298, 0.8844, 0.6667], ["Ta", 0.048, 0.9141, 0.7183], ["O", 0.6831, 0.815, 0.409], ["Si", 0.7508, 0.1643, 0.4069], ["O", 0.5792, 0.9695, 0.6481], ["O", 0.2026, 0.2805, 0.5394], ["O", 0.6718, 0.6183, 0.6547], ["Si", 0.0715, 0.2221, 0.5081], ["O", 0.5517, 0.2497, 0.3288], ["O", 0.4752, 0.2782, 0.7674], ["O", 0.4455, 0.8243, 0.5622], ["Ta", 0.7259, 0.1444, 0.6248], ["O", 0.3298, 0.117, 0.3752], ["Si", 0.1869, 0.5802, 0.5344], ["O", 0.6111, 0.3832, 0.4072], ["O", 0.476, 0.8772, 0.318], ["O", 0.4892, 0.4234, 0.5347], ["O", 0.264, 0.0315, 0.912], ["O", 0.4659, 0.0467, 0.5227], ["O", 0.4317, 0.7096, 0.6428], ["Si", 0.8531, 0.9623, 0.6501], ["Si", 0.038, 0.2558, 0.4085], ["O", 0.0203, 0.0756, 0.4978], ["O", 0.2917, 0.5356, 0.7473], ["O", 0.7471, 0.2821, 0.3831], ["O", 0.1103, 0.2981, 0.4588], ["O", 0.618, 0.7904, 0.9022], ["O", 0.8364, 0.2468, 0.7627], ["O", 0.2162, 0.0834, 0.7287], ["O", 0.0734, 0.0546, 0.8558], ["O", 0.5116, 0.2304, 0.8886], ["O", 0.0963, 0.6724, 0.6296], ["Ta", 0.872, 0.8028, 0.5538], ["O", 0.3866, 0.2048, 0.585], ["Ta", 0.1611, 0.07, 0.3692], ["Ta", 0.5366, 0.2296, 0.823], ["O", 0.4857, 0.8562, 0.4122], ["Si", 0.8229, 0.3254, 0.7199], ["O", 0.5217, 0.6546, 0.7094], ["O", 0.7228, 0.2283, 0.6823], ["O", 0.8905, 0.1947, 0.4204], ["O", 0.2291, 0.0762, 0.5121], ["O", 0.5974, 0.3975, 0.614], ["O", 0.7843, 0.4237, 0.74], ["Ta", 0.1978, 0.0006, 0.8554], ["O", 0.075, 0.3802, 0.3775], ["O", 0.1782, 0.6558, 0.7182], ["O", 0.2098, 0.4924, 0.6564], ["O", 0.8148, 0.3179, 0.519], ["O", 0.9681, 0.2316, 0.5382], ["Si", 0.1195, 0.8146, 0.6177], ["H", 0.1834, 0.9211, 0.214], ["H", 0.7474, 0.6784, 0.2626], ["H", 0.5086, 0.3149, 0.2405], ["H", 0.7307, 0.9693, 0.2319], ["H", 0.4331, 0.1665, 0.9033], ["H", 0.6275, 0.8701, 0.9115], ["H", 0.5897, 0.5793, 0.8793], ["H", 0.8365, 0.8735, 0.8838]]}, "structure_after_r2scan": {"lattice_angstrom": [[12.271, 0.0, 0.0], [-6.135, 10.627, 0.0], [0.0, 0.0, 28.359]], "sites_fractional": [["Mo", 0.1099, 0.6057, 0.061], ["Te", 0.7765, 0.2614, 0.9957], ["Te", 0.7776, 0.2615, 0.1271], ["Mo", 0.2894, 0.9272, 0.0608], ["Te", 0.9426, 0.5932, 0.9956], ["Te", 0.9435, 0.5932, 0.1271], ["Mo", 0.1102, 0.1079, 0.0604], ["Te", 0.7775, 0.7603, 0.9954], ["Te", 0.7764, 0.7596, 0.1269], ["Mo", 0.2882, 0.4281, 0.0611], ["Te", 0.9427, 0.0941, 0.9951], ["Te", 0.9437, 0.0944, 0.1263], ["Mo", 0.4305, 0.7483, 0.0609], ["Te", 0.1098, 0.4275, 0.0019], ["Te", 0.1099, 0.4276, 0.1202], ["Mo", 0.4315, 0.2491, 0.0609], ["Te", 0.1072, 0.9249, 0.0033], ["Te", 0.1101, 0.9291, 0.1176], ["Mo", 0.6097, 0.6064, 0.0609], ["Te", 0.2775, 0.2626, 0.9953], ["Te", 0.2767, 0.2614, 0.1263], ["Mo", 0.7894, 0.9268, 0.0611], ["Te", 0.4427, 0.594, 0.9953], ["Te", 0.4432, 0.5944, 0.1267], ["Mo", 0.6111, 0.1077, 0.0617], ["Te", 0.2764, 0.7605, 0.995], ["Te", 0.2765, 0.7606, 0.1266], ["Mo", 0.7882, 0.4272, 0.0614], ["Te", 0.4455, 0.0939, 0.9964], ["Te", 0.4428, 0.0942, 0.1269], ["Mo", 0.9295, 0.7463, 0.0615], ["Te", 0.6102, 0.4281, 0.0022], ["Te", 0.6094, 0.4277, 0.12], ["Mo", 0.9314, 0.2493, 0.061], ["Te", 0.6104, 0.9292, 0.0037], ["Te", 0.6095, 0.9274, 0.1192], ["O", 0.6374, 0.5935, 0.4618], ["Ta", 0.6082, 0.7772, 0.8328], ["O", 0.9711, 0.4302, 0.6984], ["O", 0.7148, 0.1056, 0.5618], ["O", 0.7143, 0.0688, 0.3726], ["O", 0.2629, 0.6775, 0.3869], ["O", 0.7332, 0.8709, 0.6789], ["Si", 0.7808, 0.5176, 0.7856], ["Ta", 0.3764, 0.5414, 0.6822], ["O", 0.9806, 0.9789, 0.7715], ["O", 0.1187, 0.8501, 0.2274], ["O", 0.2317, 0.5979, 0.4797], ["O", 0.4947, 0.7392, 0.2522], ["O", 0.706, 0.5804, 0.7598], ["O", 0.1066, 0.8302, 0.8545], ["O", 0.128, 0.0121, 0.432], ["O", 0.3954, 0.3028, 0.4659], ["O", 0.3151, 0.5989, 0.5662], ["Ta", 0.3456, 0.8989, 0.5423], ["Si", 0.0679, 0.7383, 0.8077], ["Ta", 0.6026, 0.5629, 0.5969], ["O", 0.0107, 0.8707, 0.5066], ["Ta", 0.1453, 0.8419, 0.2914], ["Si", 0.1051, 0.0112, 0.4872], ["O", 0.6474, 0.9526, 0.8348], ["O", 0.6955, 0.8737, 0.3079], ["O", 0.889, 0.7829, 0.7118], ["Si", 0.9409, 0.3497, 0.5549], ["Ta", 0.3876, 0.7249, 0.3029], ["O", 0.8866, 0.3203, 0.6084], ["Si", 0.4464, 0.715, 0.5853], ["O", 0.8465, 0.0997, 0.646], ["Ta", 0.6443, 0.7492, 0.465], ["O", 0.3195, 0.8597, 0.4754], ["Ta", 0.3529, 0.747, 0.4428], ["O", 0.8356, 0.8815, 0.8487], ["Ta", 0.3945, 0.17, 0.3071], ["O", 0.1709, 0.6892, 0.8069], ["Si", 0.5262, 0.2665, 0.6193], ["O", 0.0198, 0.6081, 0.3763], ["Ta", 0.5682, 0.4149, 0.4701], ["O", 0.3146, 0.0022, 0.2886], ["Ta", 0.5698, 0.8678, 0.6923], ["O", 0.4369, 0.5007, 0.6291], ["O", 0.2468, 0.5533, 0.304], ["O", 0.095, 0.8366, 0.765], ["O", 0.5625, 0.6928, 0.5722], ["O", 0.7795, 0.4884, 0.3381], ["O", 0.101, 0.9359, 0.3356], ["O", 0.0686, 0.4843, 0.5533], ["O", 0.4358, 0.7216, 0.8166], ["O", 0.4657, 0.2236, 0.6725], ["Si", 0.9302, 0.5714, 0.3296], ["O", 0.5976, 0.6191, 0.8451], ["O", 0.9899, 0.0082, 0.6753], ["O", 0.7275, 0.8926, 0.2164], ["Ta", 0.7349, 0.0921, 0.7939], ["Ta", 0.3092, 0.6956, 0.7714], ["O", 0.3453, 0.3794, 0.7077], ["O", 0.9197, 0.623, 0.8067], ["O", 0.09, 0.1827, 0.3834], ["Ta", 0.3465, 0.2634, 0.5324], ["O", 0.6821, 0.1392, 0.4588], ["O", 0.2265, 0.7497, 0.3026], ["O", 0.8537, 0.9209, 0.5971], ["Ta", 0.1062, 0.5695, 0.6702], ["O", 0.7735, 0.8451, 0.5067], ["Si", 0.6484, 0.7953, 0.2589], ["O", 0.4782, 0.703, 0.3492], ["O", 0.9889, 0.4904, 0.3043], ["O", 0.4273, 0.8279, 0.7322], ["O", 0.6161, 0.3204, 0.5059], ["O", 0.6906, 0.7943, 0.7718], ["Ta", 0.6067, 0.8948, 0.3608], ["O", 0.6863, 0.411, 0.8232], ["O", 0.0002, 0.8144, 0.5953], ["O", 0.6106, 0.2085, 0.6015], ["O", 0.9739, 0.7002, 0.3], ["O", 0.6724, 0.0017, 0.7392], ["O", 0.7589, 0.6503, 0.56], ["Ta", 0.6578, 0.1851, 0.5193], ["O", 0.618, 0.1522, 0.8144], ["Si", 0.9479, 0.0117, 0.8221], ["O", 0.2531, 0.1917, 0.3125], ["O", 0.8901, 0.1038, 0.8155], ["O", 0.2543, 0.9213, 0.5926], ["Ta", 0.7169, 0.7073, 0.7195], ["Si", 0.6811, 0.3587, 0.3653], ["O", 0.3555, 0.0989, 0.8235], ["Ta", 0.1268, 0.5434, 0.3486], ["Ta", 0.3711, 0.2455, 0.7194], ["O", 0.447, 0.2549, 0.2487], ["O", 0.6661, 0.6732, 0.256], ["O", 0.2055, 0.7269, 0.5467], ["O", 0.4817, 0.7185, 0.4752], ["O", 0.1377, 0.8919, 0.6719], ["Ta", 0.0555, 0.9336, 0.7204], ["O", 0.688, 0.8283, 0.4082], ["Si", 0.7662, 0.1816, 0.4103], ["O", 0.5932, 0.9891, 0.6503], ["O", 0.213, 0.2904, 0.5437], ["O", 0.6807, 0.6366, 0.655], ["Si", 0.0831, 0.2339, 0.5116], ["O", 0.5674, 0.263, 0.3323], ["O", 0.4754, 0.2927, 0.771], ["O", 0.4561, 0.8446, 0.5637], ["Ta", 0.7398, 0.1636, 0.6276], ["O", 0.3414, 0.1253, 0.3763], ["Si", 0.2022, 0.5973, 0.5349], ["O", 0.622, 0.3956, 0.4105], ["O", 0.4851, 0.901, 0.3195], ["O", 0.4987, 0.4386, 0.5377], ["O", 0.2621, 0.0579, 0.9132], ["O", 0.4794, 0.0651, 0.5266], ["O", 0.4447, 0.7293, 0.6435], ["Si", 0.8615, 0.9772, 0.6497], ["Si", 0.054, 0.2734, 0.4118], ["O", 0.0315, 0.0868, 0.5017], ["O", 0.2952, 0.553, 0.7458], ["O", 0.763, 0.3001, 0.3872], ["O", 0.1253, 0.3108, 0.4626], ["O", 0.6141, 0.7879, 0.9012], ["O", 0.841, 0.2599, 0.7665], ["O", 0.2205, 0.1022, 0.7294], ["O", 0.078, 0.0654, 0.8526], ["O", 0.5088, 0.256, 0.8901], ["O", 0.0929, 0.6825, 0.6294], ["Ta", 0.8808, 0.8208, 0.5537], ["O", 0.4002, 0.2187, 0.5872], ["Ta", 0.1753, 0.0872, 0.3698], ["Ta", 0.5379, 0.2433, 0.8262], ["O", 0.4965, 0.8778, 0.4131], ["Si", 0.8349, 0.3419, 0.7236], ["O", 0.5293, 0.67, 0.7098], ["O", 0.7361, 0.2475, 0.6848], ["O", 0.9065, 0.2138, 0.4239], ["O", 0.241, 0.0875, 0.5147], ["O", 0.609, 0.4165, 0.6165], ["O", 0.7978, 0.4427, 0.7421], ["Ta", 0.2013, 0.0116, 0.8568], ["O", 0.0962, 0.4013, 0.3824], ["O", 0.185, 0.6772, 0.717], ["O", 0.22, 0.5161, 0.6553], ["O", 0.828, 0.3355, 0.522], ["O", 0.9792, 0.2453, 0.5407], ["Si", 0.1234, 0.8286, 0.621], ["H", 0.1462, 0.9162, 0.2039], ["H", 0.7461, 0.683, 0.2651], ["H", 0.4814, 0.3358, 0.2338], ["H", 0.7487, 0.9785, 0.2217], ["H", 0.4296, 0.1965, 0.9059], ["H", 0.6228, 0.8641, 0.9148], ["H", 0.5958, 0.5817, 0.8751], ["H", 0.8441, 0.8723, 0.8821]]}, "definitions": "The barrier for holes is the channel's valence edge less the insulator's, and that for electrons is the insulator's conduction edge less the channel's. By our own rule, the glass's valence edge passes over one filled level for every 20 anions, which in oxides usually puts it 0.2 to 0.7 eV under the highest, and with nitrogen can put it further. Its conduction edge passes over up to as many empty levels that are spread over fewer than ten atoms.", "run_times": ["r²SCAN and HSE06 on the channel in our DFT code, 2 runs (3 to 12 atoms): 17 to 235 s each on 16 vCPUs (AMD EPYC, Intel Xeon).", "melt, quench and vibrations of the glass with PET-MAD, 6 runs (99 atoms): 1,942 to 2,043 s each on 4 vCPUs (AMD EPYC).", "r²SCAN relaxation of the glass in our DFT code, 6 runs (99 atoms): 217 to 488 s each on 16 vCPUs (AMD EPYC, Intel Xeon).", "levels of the glass in our DFT code, once with HSE06 and twice with dielectric-dependent PBE0, 6 runs (99 atoms): 219 to 528 s each on 16 vCPUs (AMD EPYC, Intel Xeon).", "melt and quench of the film with PET-MAD, 16 runs (154 atoms): 1,973 to 4,379 s each on 4 vCPUs (AMD EPYC).", "relaxation of the sheet on the film with PET-MAD and D3, 16 runs (190 atoms): 399 to 1,083 s each on 4 vCPUs (AMD EPYC).", "r²SCAN+rVV10 relaxation of the stack in our DFT code, 16 runs (190 atoms): 108 to 1,097 s each on 16 vCPUs (AMD EPYC, Intel Xeon)."]}